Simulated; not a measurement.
{"material": "rutile TiO₂ with 1 Be for Ti and 1 interstitial Be in 8 formula units, in the lowest arrangement found, stress-free", "wanted": "its permittivity, soft modes and gap, as a capacitor's dielectric", "series": ["rutile TiO₂ with 1 Be for Ti in 8 formula units, made neutral, in the lowest arrangement found, stress-free: what makes it neutral changes", "rutile TiO₂ with 1 M for Ti and 1 interstitial M in 8 formula units, in the lowest arrangement found, stress-free: M changes", "rutile TiO₂ with n times 1 Be for Ti and 1 interstitial Be, in the lowest arrangement found, stress-free: the share changes"], "method": "Plane-wave PAW DFT in VASP 6.6.1 (a patched build, r10), at 0 K and without spin, in a neutral periodic cell, Ti₇Be₂O₁₆. It has a cutoff of 600 eV, mostly the GW potentials, a correction for Pulay stress, and 16 k-points, moved a quarter of a step off Γ. The learned potential PET-MAD relaxed all 3 distinct arrangements of the added and missing atoms. It then searched for distortions from 40 shaken starts, and PBEsol relaxed its lowest minimum. Each functional relaxed the atoms and the lattice itself, and went on downhill wherever a vibration at Γ was unstable, alone or with a strain, whose stiffness was taken from the learned potential. So only distortions with this cell's period were tried. Force constants are by central differences: along all 72 directions in PBEsol, and along the soft and polar ones (11 in r²SCAN+rVV10 and 15 in the LDA) in the others, with PBEsol's between the rest. Optical permittivities and Born charges are by perturbation theory, which VASP doesn't have for meta-GGAs. So each permittivity that is labelled r²SCAN+rVV10 has that functional's structure and forces, but PBEsol's optical part and Born charges on that structure. For fields of 1 MV/cm, the atoms are relaxed at fixed strain under the field's forces on their zero-field Born charges, with the symmetry that the field leaves. Gaps are on a finer mesh through Γ. A hybrid's is for the r²SCAN+rVV10 structure, as PBEsol's gap there plus the hybrid's change from it on a coarse mesh. The dielectric-dependent hybrid is PBE0 with its share of exact exchange set to 1 over PBEsol's mean optical permittivity there.", "definitions": "Permittivities are relative and at fixed strain, for one domain with classical ions at 0 K, and have no part from moving walls, hopping defects or carriers. a, b and c are the conventional axes of the ideal rutile structure, as this cell deforms them. Where it shears them, values along a, b and c are along the three perpendicular directions that lie nearest to them. A mean is a third of the trace. A numerical range is for every force constant being 0.1 eV/Å² stiffer or softer, and a permittivity is given as over a value where a direction that carries a dipole is too flat to resolve. The permittivity between two fields is the change in electric displacement over the change in field, each applied to the relaxed cell. An axis's soft mode is the lowest transverse vibration that gives at least a tenth of the ions' permittivity along it, or else the one that gives most. Where several give about a tenth, a slight change in the forces can change which that is. A negative frequency is an imaginary one. A polar distortion is one that allows a polarisation which the ions on their ideal sites wouldn't, and may be only a dopant's off-centring. Shifts are from the nearest ideal sites, less the anions' mean shift. Their polarisation has no part from the electrons, and includes that of the atoms that move around a dopant or vacancy, which isn't ferroelectricity. Space groups hold within 0.012 Å, and coordinations are Hoppe's effective ones. A cell's framework is the bonds of the cations on Ti's sites, up to 1.3 times each one's mean length. The cell counts as its phase while it keeps most of the ideal framework's bonds, gains few others, and keeps roughly its shape, so it may be tilted, distorted, or rebuilt around a dopant.", "known_errors": ["Against measurements, where the first method is judged by marks that were set beforehand. In these checks alone, a cell with any polar distortion counts as having a 1/ε of 0, since none of the measured crystals is ferroelectric.", "1/ε of rutile, anatase, SnO₂ and GeO₂ at room temperature, in r²SCAN+rVV10, PBEsol and the LDA: 7 values are off by a mean 27%, 31% and 21%, or with signs −23%, −31% and −19% (mark 20%). That misses.", "1/ε of rutile, titanates and BaZrO₃ under 50 K, in r²SCAN+rVV10, PBEsol and the LDA: 6 values are off by a mean 32%, 49% and 31%, or with signs −27%, −49% and −2.7% (mark 20%). That misses.", "1/ε between undoped oxides or their axes, in r²SCAN+rVV10, PBEsol and the LDA: 20 changes are off by 23%, 24% and 26% of their mean size (mark 50%); the sign is right in 20, 20 and 20 of 20 (mark 80%). That passes. Scored again afterwards, with each polar cell's own permittivity: 20 changes are off by 24%, 26% and 26% of their mean size; the sign is right in 20, 19 and 20 of 20.", "1/ε with doping or alloying, in rutile, perovskites and MgO, where Al in rutile has only a sign, in r²SCAN+rVV10, PBEsol and the LDA: 7 changes are off by 132%, 122% and 136% of their mean size (mark 50%); the sign is right in 8, 5 and 7 of 10 (mark 80%). That misses. Scored again afterwards, with each polar cell's own permittivity: 7 changes are off by 62%, 72% and 63% of their mean size; the sign is right in 8, 6 and 7 of 10.", "SrTiO₃'s permittivity between ±1 MV/cm at room temperature, from a fit that is probably extrapolated, and which of two directions in rutile a field lowers more, in r²SCAN+rVV10, PBEsol and the LDA: 1 value is off by 39%, 54% and 17%, or with signs 39%, 54% and 17% (mark 30%); the sign is right in 1, 1 and 1 of 1 (mark 100%). That misses.", "Undoped oxides' soft modes at room temperature, in r²SCAN+rVV10, PBEsol and the LDA: 11 values are off by a mean 17%, 27% and 15%, or with signs −14%, −27% and −9% (mark 15%). That misses.", "Undoped oxides' lattice constants at room temperature, in r²SCAN+rVV10, PBEsol and the LDA: 12 values are off by a mean 0.2%, 0.3% and 1.2%, or with signs −0.2%, −0.3% and −1.2% (mark 0.5%). That passes.", "Undoped oxides' optical permittivity, which for the first method is PBEsol's on its structure, in r²SCAN+rVV10, PBEsol and the LDA: 7 values are off by a mean 15%, 16% and 15%, or with signs 15%, 16% and 15% (mark 10%). That misses.", "Undoped oxides' gaps, mostly optical ones, in HSE06, the dielectric-dependent hybrid, r²SCAN+rVV10, PBEsol and the LDA: 18 values are off by a mean 8%, 6%, 29%, 42% and 40%, or with signs −2.6%, 3.0%, −29%, −42% and −40% (mark 10%); 11 changes are off by 38%, 20%, 38%, 48% and 43% of their mean size (mark 50%); the sign is right in 10, 11, 10, 9 and 10 of 11 (mark 80%). That passes.", "Undoped rutile TiO₂ is much too soft here. Its permittivity in r²SCAN+rVV10 is about 270 along a and 440 along c, against a measured 90 and 167 at room temperature, and 115 and 251 at 4 K (Samara and Peercy). So it probably turns polar too readily with strain or dopants. In PBEsol even the stress-free crystal distorts, by its vibration at (½, ½, ¼), which the real one doesn't.", "A ferroelectric cell's permittivity is that of one frozen domain. So a dopant or strain that makes it more polar can lower it here, and yet raise it at room temperature, by bringing the Curie point nearer. No such permittivity has a check against measurements.", "A finer k-mesh moved a soft mode's force constant by up to 0.1 eV/Å² in rutile, anatase and SrTiO₃, which is about 3% of a permittivity of 100, and 30% of one of 1,000. Equivalent axes can differ by as much. Four cases were repeated whole on finer meshes, which moved their gaps by under 1%.", "In the first 63 repeats in Quantum ESPRESSO, with other potentials, PBEsol's 1/ε differed by a median 3%. Soft crystals differed more: KTaO₃'s permittivity was about 330 here and 2,500 there, and BaO's 109 and 75.", "A doped cell is one arrangement, and not an average over them. So the arrangement, and the cell's shape, can decide the sign of a change, and of a trend with the share.", "The learned potential slightly favours polar forms. Of the first 135 cells that were searched again from another seed, two ended lower, by 1 and 4 meV per formula unit. "], "doubts": ["Some of these results are doubtful; see the notes after them."], "static_permittivity_along_a_b_c": {"r²SCAN+rVV10": [157, 195, 62.7]}, "mean_static_permittivity": {"r²SCAN+rVV10": 138}, "principal_static_permittivities": {"r²SCAN+rVV10": [61.8, 70.8, 281]}, "soft_mode_along_a_b_c_per_cm": {"r²SCAN+rVV10": [45, 45, 229]}, "its_share_of_the_ions'_permittivity": {"r²SCAN+rVV10": [0.55, 0.39, 0.26]}, "gap_eV": {"r²SCAN+rVV10": 2.62, "HSE06": 3.85, "dielectric-dependent hybrid": 3.65}, "dielectric-dependent_hybrid's_share_of_exact_exchange": 0.15, "space_group": {"r²SCAN+rVV10": "P1, with a polar distortion", "PBEsol": "P1, with a polar distortion", "LDA": "P1, with a polar distortion"}, "a_b_c_A": {"r²SCAN+rVV10": [4.581, 4.665, 2.916]}, "angles_deg": {"r²SCAN+rVV10": [89.9, 89.8, 90.3]}, "volume_per_formula_unit_A3": {"r²SCAN+rVV10": 31.15}, "mean_polar_shift_of_Ti_along_a_b_c_A": {"r²SCAN+rVV10": [0.02, 0.017, 0.001]}, "polarisation_of_the_ions'_shifts_by_formal_charges_uC_per_cm2": {"r²SCAN+rVV10": 4.8}, "what_explains_them_in_r²SCAN+rVV10": {"by_element": {"Ti": {"mean_bond_A": 1.948, "shortest_bond_A": 1.851, "coordination": 5.7, "largest_shift_A": 0.17}, "Be": {"mean_bond_A": 1.632, "shortest_bond_A": 1.577, "coordination": 3.8, "largest_shift_A": 0.89}, "O": {"largest_shift_A": 0.31}}, "framework's_bonds": {"ideal": 48, "lost": 3, "new": 1}, "valence_edge": {"over_the_mean_potential_at_the_oxygen_cores_eV": 122.46, "elements'_shares": {"O": 0.96}}, "conduction_edge": {"over_the_mean_potential_at_the_oxygen_cores_eV": 125.08, "elements'_shares": {"Ti": 0.91, "O": 0.09}}}, "changes": {"from": "rutile TiO₂, stress-free", "1000 over the mean static permittivity": {"r²SCAN+rVV10": 4.1, "methods_agree_on_the_sign": "yes"}, "the permittivity between fields of ±1 MV/cm along the most polarisable axis": {"r²SCAN+rVV10": -43.0, "methods_agree_on_the_sign": "yes"}, "the gap, in eV": {"r²SCAN+rVV10": 0.41, "HSE06": 0.45, "dielectric-dependent hybrid": 0.65, "methods_agree_on_the_sign": "yes"}}, "r²SCAN+rVV10_structure": {"cell_A": [[4.567, 4.651, 0.01], [4.594, -4.678, 0.003], [-4.589, 0.009, -5.838]], "fractional_positions": {"Ti": "0.3655 0.8808 0.7273; 0.8603 0.3887 0.7722; 0.2355 0.2568 0.4932; 0.6271 0.1387 0.2511; 0.0115 0.0092 0.0057; 0.7565 0.7623 0.5185; 0.4687 0.5101 0.9814", "Be": "0.3111 0.5091 0.2513; 0.9170 0.7606 0.2487", "O": "0.3589 0.1883 0.7465; 0.3628 0.5816 0.7441; 0.0317 0.7590 0.4915; 0.4383 0.7557 0.4916; 0.1513 0.3259 0.2515; 0.0783 0.9439 0.2489; 0.1959 0.5120 0.0092; 0.8697 0.0818 0.7555; 0.8630 0.6868 0.7539; 0.5480 0.2454 0.5052; 0.9348 0.2763 0.5016; 0.5683 0.4411 0.2522; 0.2933 0.9922 0.9974; 0.6790 0.0252 0.9959; 0.6597 0.8288 0.2477; 0.7889 0.5146 0.0079"}}, "notes_on_the_results": {"doubts": ["The rutile cell is partly rebuilt, since its framework has 1 bond that the ideal phase lacks.", "In PBEsol and the LDA a vibration that carries a dipole is so soft that the static permittivity along b (the most polarisable axis in PBEsol) is uncertain by more than 20%.", "In r²SCAN+rVV10, PBEsol and the LDA a field of 1 MV/cm seems to switch the cell to another polarisation or form, which may even lie slightly lower, so the permittivity between the fields includes that jump, and may not be reversible.", "In r²SCAN+rVV10, PBEsol and the LDA the cell is polar, so its permittivity may be a frozen ferroelectric's, and far from that at room temperature."]}, "run_times": ["a search with the learned potential PET-MAD, 2 runs (25 atoms): 114 to 125 s each on 16 vCPUs (AMD EPYC, Intel Xeon).", "PBEsol relaxation in VASP, 5 runs (25 atoms): 136 to 419 s each on 16 vCPUs (AMD EPYC).", "PBEsol forces on displaced atoms in VASP, 18 runs (25 atoms): 633 to 1,663 s each on 16 vCPUs (AMD EPYC, Intel Xeon).", "r²SCAN+rVV10 relaxation in VASP, 2 runs (25 atoms): 815 to 1,242 s each on 16 vCPUs (AMD EPYC).", "PBEsol permittivity and Born charges by perturbation theory in VASP, 3 runs (25 atoms): 724 to 971 s each on 16 vCPUs (AMD EPYC).", "r²SCAN+rVV10 forces on displaced atoms in VASP, 12 runs (25 atoms): 460 to 1,324 s each on 16 vCPUs (AMD EPYC, Intel Xeon).", "r²SCAN+rVV10 relaxation under constant forces in VASP, 7 runs (25 atoms): 1,062 to 2,321 s each on 16 vCPUs (AMD EPYC, Intel Xeon).", "r²SCAN+rVV10 levels on a fine mesh in VASP (25 atoms): 480 s on 16 vCPUs (AMD EPYC).", "PBEsol relaxation under constant forces in VASP, 3 runs (25 atoms): 337 to 1,203 s each on 16 vCPUs (AMD EPYC).", "PBEsol levels on a fine mesh in VASP, 3 runs (25 atoms): 168 to 210 s each on 16 vCPUs (AMD EPYC, Intel Xeon).", "LDA relaxation in VASP, 2 runs (25 atoms): 239 to 595 s each on 16 vCPUs (AMD EPYC).", "LDA forces on displaced atoms in VASP, 9 runs (25 atoms): 89 to 1,094 s each on 16 vCPUs (AMD EPYC, Intel Xeon).", "LDA permittivity and Born charges by perturbation theory in VASP (25 atoms): 776 s on 16 vCPUs (AMD EPYC).", "LDA relaxation under constant forces in VASP, 2 runs (25 atoms): 671 to 777 s each on 16 vCPUs (AMD EPYC).", "LDA levels on a fine mesh in VASP (25 atoms): 193 s on 16 vCPUs (AMD EPYC).", "HSE06 single point in VASP, 2 runs (25 atoms): 658 to 747 s each on 32 vCPUs (AMD EPYC).", "dielectric-dependent hybrid single point in VASP (25 atoms): 449 s on 32 vCPUs (AMD EPYC)."]}